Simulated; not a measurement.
{"formula": "SrIr2In8", "space_group": "Pbam", "property": "relaxed structure and formation energy", "method": {"name": "r²SCAN", "program": "dft", "known_error": "On alloys and other crystals with few anions or none in our tests, it missed measured formation enthalpies by 0.05 eV per atom and volumes by 1.5% on average. Its competing phases and elements may have used any of our builds. Put on one zero, their energies agreed within 0.13 meV per atom in nine of ten, but about one magnetic run in fifty ended in another state."}, "notes": ["A learned potential took the relaxation's first steps, and DFT finished it. No distortion of lower symmetry was looked for, except any that an order of spins or orbitals brings, so the crystal may be unstable against one.", "The values with spin–orbit coupling rest on a further run, with no atom moved. All the others leave it out.", "The hull is built from a list of measured and predicted phases of these elements, in the same method. Most of those were relaxed by a learned potential and then loosely by DFT, which in a few left the potential's cell as it was.", "In our tests the cohesive energies of 22 transition metals missed by 0.4 eV per atom on average, and a compound carries its elements' errors in proportion.", "The states at the Fermi level are averaged over about 0.1 eV.", "A label such as Ir1 counts that element's sites, in the structure's order.", "The formation energy is relative to fcc Sr (ferromagnetic in r²SCAN, unlike the real metal; the moments lower that metal by about 8 meV per Sr atom), fcc Ir and tetragonal In.", "Our list of phases has no other structure of this formula, so none was compared."], "values": {"formation_energy_eV_per_atom": -0.379, "energy_above_hull_meV_per_atom": 0, "cohesive_energy_eV_per_atom": 3.58, "band_gap_eV": 0.0, "states_at_fermi_level_per_eV_per_atom": 0.18, "unenhanced_sommerfeld_coefficient_mJ_per_K2_per_mol_of_atoms": 0.43, "density_g_per_cm3": 9.21, "volume_Å3_per_atom": 22.78, "magnetic_order": "none", "formation_energy_with_spin_orbit_eV_per_atom": -0.374, "band_gap_with_spin_orbit_eV": 0.0, "states_at_fermi_level_with_spin_orbit_per_eV_per_atom": 0.19, "dimensions_of_bonding": 3, "is_polar": false, "nearest_neighbours_Å": {"Ir–In": 2.62, "In–In": 2.9, "Sr–In": 3.41}, "neighbours": {"Sr": "13 In at 3.41 to 3.79 Å", "Ir1 and Ir2": "9 In at 2.62 to 2.95 Å", "In1 and In3": "2 Ir at 2.62 to 2.66 Å (175 to 180° apart), 8 In at 3.11 to 3.25 Å and 2 Sr at 3.54 to 3.79 Å", "In2": "4 Ir at 2.75 Å and 8 In (2 at 3.05, 2 at 3.06 and 4 at 3.22 Å)", "In4": "3 Ir (1 at 2.73, 1 at 2.83 and 1 at 2.86 Å) and 10 In at 3.22 to 3.51 Å", "In5, In6, In8 and In9": "2 Ir at 2.83 to 2.95 Å, 8 In at 2.90 to 3.51 Å and 2 Sr at 3.41 to 3.54 Å", "In7": "8 In at 2.90 to 3.48 Å, 2 Ir at 2.91 Å and 2 Sr at 3.45 Å"}, "shortest_distances_of_other_pairs_Å": {"Ir–Ir": 3.28}, "lowest_mixture_of_other_formulas": [{"formula": "IrIn3", "space_group": "Pnma", "share_of_atoms": 0.364, "formation_energy_eV_per_atom": -0.269, "structure_is_from": "the Materials Project"}, {"formula": "SrIrIn6", "space_group": "Pmma", "share_of_atoms": 0.364, "formation_energy_eV_per_atom": -0.39, "structure_is_from": "OQMD"}, {"formula": "SrIrIn4", "space_group": "Pmma", "share_of_atoms": 0.273, "formation_energy_eV_per_atom": -0.48, "structure_is_from": "the Materials Project"}], "energy_above_that_mixture_meV_per_atom": -8}, "structure": {"cell": {"a": 13.941, "b": 16.238, "c": 4.429}, "sites": [["Sr", "4g", 0.1569, 0.1808, 0], ["Ir", "4g", 0.0344, 0.5964, 0], ["Ir", "4g", 0.1542, 0.9039, 0], ["In", "2a", 0, 0, 0], ["In", "2d", 0, 0.5, 0.5], ["In", "4g", 0.1015, 0.747, 0], ["In", "4g", 0.1594, 0.4564, 0], ["In", "4h", 0.0209, 0.8665, 0.5], ["In", "4h", 0.0504, 0.3168, 0.5], ["In", "4h", 0.1666, 0.6219, 0.5], ["In", "4h", 0.1698, 0.0112, 0.5], ["In", "4h", 0.2401, 0.8232, 0.5]], "relaxed_in": "r²SCAN", "before_relaxation": {"source": "a calculated one from the Materials Project", "space_group": "Pbam", "cell": {"a": 14.155, "b": 16.232, "c": 4.495}, "sites": [["Sr", "4g", 0.1581, 0.1809, 0], ["Ir", "4g", 0.0355, 0.5951, 0], ["Ir", "4g", 0.1546, 0.9039, 0], ["In", "2a", 0, 0, 0], ["In", "2d", 0, 0.5, 0.5], ["In", "4g", 0.0998, 0.747, 0], ["In", "4g", 0.1601, 0.456, 0], ["In", "4h", 0.0198, 0.8663, 0.5], ["In", "4h", 0.0509, 0.3175, 0.5], ["In", "4h", 0.1665, 0.6221, 0.5], ["In", "4h", 0.1702, 0.0104, 0.5], ["In", "4h", 0.2397, 0.8233, 0.5]]}}, "notes_on_the_results": {"notes": ["The relaxed crystal is itself among the listed phases, one from the Materials Project, and the Materials Project or the COD lists a sample in its space group.", "No lower state came from starting with parallel or opposed spins."]}, "run_times": {"relaxation_and_ground_state": ["The learned potential PET-MAD, first guess at the structure, which DFT may not use (44 atoms): 25 s on 4 vCPUs (Intel Xeon).", "r²SCAN single point, 12 runs: from 20 s (44 atoms, 48 k-points, light settings) to 1.8 min (88 atoms, 24 k-points, spin-polarised, light settings) on 16 vCPUs (AMD EPYC), summing to 10 min.", "r²SCAN relaxation (44 atoms, 60 k-points, 6 steps): 73 s on 16 vCPUs (AMD EPYC).", "r²SCAN single point with band energies (44 atoms, 60 k-points, bands at 78 k-points): 89 s on 16 vCPUs (AMD EPYC).", "r²SCAN single point with density of states (44 atoms, 24 k-points, 192-point k-mesh for the density of states): 55 s on 16 vCPUs (AMD EPYC).", "r²SCAN+SOC single point with density of states (44 atoms, 24 k-points, 192-point k-mesh for the density of states): 3.8 min on 16 vCPUs (AMD EPYC).", "Together these used 4.8 vCPU-hours."]}}